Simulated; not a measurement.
{"formula": "Mn2FeZnC", "space_group": "P4/mmm", "property": "magnetic moments under pressure", "method": {"name": "r²SCAN, from cells of slightly less and more volume with the shape and atoms relaxed, at 0 K", "program": "dft", "known_error": "In our tests of r²SCAN on three strongly magnetic metals, the net moment's fall with pressure was within 12% of the measured one in two of them, but three times too small in YFe₂, and in 29 crystals whose d ln m/d ln V was 1 or more, another meta-GGA found no magnetic order in half, and typically differed by a factor of two in the rest."}, "notes": ["r²SCAN can give V, Cr or Mn moments that are too large, or that the real metal lacks, and may then make it far too soft. In one test, on ten metals in which a third or more of the atoms were of those elements and had at least 1 μB, three bulk moduli were 24 to 43% below the measured ones, and the rest within 18%.", "The remaining notes are on the crystal's structure and ground state.", "r²SCAN puts the magnetic metals Cr, Fe and Co too low in energy beside many of their compounds, so one that has been made can seem unstable, most of all where that element is among its competing phases.", "r²SCAN can give a metal moments that are too large, or that the real one lacks, and can choose the wrong order."], "caution": "The crystal's structure or ground state is in some doubt; see the notes after the results.", "values": {"log_moment_slope_with_log_volume": 0.89, "hydrostatic_bulk_modulus_GPa": 133}, "structure": {"cell": {"a": 3.987, "c": 3.759}, "sites": [["Mn", "2e", 0, 0.5, 0.5], ["Fe", "1a", 0, 0, 0], ["Zn", "1c", 0.5, 0.5, 0], ["C", "1b", 0, 0, 0.5]], "relaxed_in": "r²SCAN", "starting_structure": "a calculated one from the Alexandria database"}, "ground_state": {"method": "r²SCAN", "program": "dft", "energy_above_hull_meV_per_atom": 38, "magnetic_order": "antiferromagnetic"}, "notes_on_the_results": {"notes": ["With 2% less and more volume (steps of 0.02 in ln V), and the shape and atoms relaxed, in the same magnetic order, the pressure changes by +2.79 and −2.53 GPa, which is a bulk modulus of 133 GPa. Each 1% of volume changes a by 0.34% and c by 0.31%.", "The integral of the spin density's size, which is 1.94 μB per atom, changes by −1.78% when squeezed and by +1.78% when stretched, so d ln m/d ln V is 0.89.", "The remaining notes are on the crystal's structure and ground state.", "In its magnetic order, a distortion strains the crystal by up to 0.9% and shifts atoms by up to 0.08 Å, which is averaged out in the structure that is given."]}, "run_times": {"this_property": ["r²SCAN relaxation in a fixed cell, 7 runs (20 atoms, 405 k-points, spin-polarised): from 30 s (1 step) to 1.9 min (5 steps) on 16 vCPUs, summing to 7.2 min."]}}